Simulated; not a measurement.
{"formula": "HfGaSi", "space_group": "Cmcm", "property": "relaxed structure and formation energy", "method": {"name": "r²SCAN", "program": "dft", "known_error": "On alloys and other crystals with few anions or none in our tests, it missed measured formation enthalpies by 0.05 eV per atom and volumes by 1.5% on average. Its competing phases and elements may have used any of our builds. Put on one zero, their energies agreed within 0.13 meV per atom in nine of ten, but about one magnetic run in fifty ended in another state."}, "notes": ["A learned potential took the relaxation's first steps, and DFT finished it. No distortion of lower symmetry was looked for, except any that an order of spins or orbitals brings, so the crystal may be unstable against one.", "The values with spin–orbit coupling rest on a further run, with no atom moved. All the others leave it out.", "The hull is built from a list of measured and predicted phases of these elements, in the same method. Most of those were relaxed by a learned potential and then loosely by DFT, which in a few left the potential's cell as it was.", "In our tests the cohesive energies of 22 transition metals missed by 0.4 eV per atom on average, and a compound carries its elements' errors in proportion.", "The states at the Fermi level are averaged over about 0.1 eV.", "The formation energy is relative to hcp Hf, α-Ga and diamond Si.", "Our list of phases has no other structure of this formula, so none was compared."], "values": {"formation_energy_eV_per_atom": -0.529, "energy_above_hull_meV_per_atom": 42, "cohesive_energy_eV_per_atom": 5.15, "band_gap_eV": 0.0, "states_at_fermi_level_per_eV_per_atom": 0.36, "unenhanced_sommerfeld_coefficient_mJ_per_K2_per_mol_of_atoms": 0.85, "density_g_per_cm3": 9.07, "volume_Å3_per_atom": 16.86, "magnetic_order": "none", "formation_energy_with_spin_orbit_eV_per_atom": -0.53, "band_gap_with_spin_orbit_eV": 0.0, "states_at_fermi_level_with_spin_orbit_per_eV_per_atom": 0.36, "dimensions_of_bonding": 3, "is_polar": false, "nearest_neighbours_Å": {"Si–Si": 2.5, "Ga–Ga": 2.64, "Hf–Si": 2.7}, "neighbours": {"Hf": "6 Si (4 at 2.70 and 2 at 2.92 Å), 4 Ga (2 at 2.89 and 2 at 2.95 Å) and 2 Hf at 3.32 Å", "Ga": "4 Ga at 2.64 Å and 4 Hf (2 at 2.89 and 2 at 2.95 Å)", "Si": "2 Si at 2.50 Å and 6 Hf (4 at 2.70 and 2 at 2.92 Å)"}, "shortest_distances_of_other_pairs_Å": {"Ga–Si": 3.34}, "lowest_mixture_of_other_formulas": [{"formula": "HfSi", "space_group": "Pnma", "share_of_atoms": 0.667, "formation_energy_eV_per_atom": -0.857, "structure_is_from": "the Materials Project"}, {"formula": "Ga", "share_of_atoms": 0.333}], "energy_above_that_mixture_meV_per_atom": 42}, "structure": {"cell": {"a": 3.771, "b": 14.505, "c": 3.699}, "sites": [["Hf", "4c", 0, 0.0952, 0.25], ["Ga", "4c", 0, 0.7516, 0.25], ["Si", "4c", 0, 0.4419, 0.25]], "relaxed_in": "r²SCAN", "before_relaxation": {"source": "a calculated one from the Alexandria database", "space_group": "Cmcm", "cell": {"a": 3.789, "b": 14.496, "c": 3.745}, "sites": [["Hf", "4c", 0, 0.0945, 0.25], ["Ga", "4c", 0, 0.7523, 0.25], ["Si", "4c", 0, 0.4401, 0.25]]}}, "notes_on_the_results": {"notes": ["No lower state came from starting with parallel spins."]}, "run_times": {"relaxation_and_ground_state": ["The learned potential PET-MAD, first guess at the structure, which DFT may not use (6 atoms): 12 s on 4 vCPUs (Intel Xeon).", "r²SCAN single point, 5 runs (6 atoms): from 6 s (320 k-points, light settings) to 14 s (896 k-points) on 4 vCPUs (AMD EPYC), summing to 48 s.", "r²SCAN relaxation (6 atoms, 384 k-points, 7 steps): 24 s on 4 vCPUs (AMD EPYC).", "r²SCAN relaxation (6 atoms, 896 k-points, 5 steps): 13 s on 16 vCPUs (AMD EPYC).", "r²SCAN single point with band energies (6 atoms, 448 k-points, bands at 351 k-points): 9 s on 16 vCPUs (AMD EPYC).", "r²SCAN single point with density of states (6 atoms, 160 k-points, 1,280-point k-mesh for the density of states): 13 s on 4 vCPUs (AMD EPYC).", "r²SCAN+SOC single point with density of states (6 atoms, 160 k-points, 1,280-point k-mesh for the density of states): 16 s on 16 vCPUs (AMD EPYC).", "Together these used 17 vCPU-minutes."]}}